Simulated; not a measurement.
{"formula": "ZnHPO4·H2O", "space_group": "P-1", "property": "electric field gradients and quadrupole couplings", "method": {"name": "r²SCAN+rVV10", "program": "dft", "known_error": "In our tests on 74 crystals, 83 quadrupole couplings of various elements lay typically 10% from the measured ones, and within 25% four times in five, though small ones can be far off."}, "notes": ["The gradients are for atoms at rest. Vzz is the tensor's principal value of largest size. A coupling is the size of eQVzz/h, for the isotope's tabulated quadrupole moment Q (Stone, IAEA, INDC(NDS)-0833, 2021). A site's number counts its element's sites in the structure's order.", "Our tests had no ²H. Where water or a CH₃, NH₃ or NH₄ group turns, a measured coupling is an average, and can be far smaller.", "The remaining notes are on the crystal's structure and ground state.", "The gap in r²SCAN+rVV10 is typically 20 to 30% too narrow, by our tests."], "caution": "Some of these results are doubtful; see the notes after them.", "values": {"sites": {"Zn1": {"Vzz_1e21_V_per_m2": -4.59, "asymmetry": 0.28, "Vzz_axis": "towards a neighbouring O", "isotope": "67Zn", "quadrupole_coupling_size_MHz": 13.5, "highest_NQR_line_MHz": 4.0}, "Zn2": {"Vzz_1e21_V_per_m2": 2.95, "asymmetry": 0.72, "Vzz_axis": "at 78° to its shortest bond (to O)", "isotope": "67Zn", "quadrupole_coupling_size_MHz": 8.71, "highest_NQR_line_MHz": 2.41}, "Zn3": {"Vzz_1e21_V_per_m2": 3.92, "asymmetry": 0.31, "Vzz_axis": "at 87° to its shortest bond (to O)", "isotope": "67Zn", "quadrupole_coupling_size_MHz": 11.6, "highest_NQR_line_MHz": 3.4}, "H1": {"Vzz_1e21_V_per_m2": 2.83, "asymmetry": 0.12, "isotope": "2H", "quadrupole_coupling_size_MHz": 0.195, "highest_NQR_line_MHz": 0.153}, "H2": {"Vzz_1e21_V_per_m2": 3.8, "asymmetry": 0.07, "isotope": "2H", "quadrupole_coupling_size_MHz": 0.263, "highest_NQR_line_MHz": 0.202}, "H3": {"Vzz_1e21_V_per_m2": 3.07, "asymmetry": 0.12, "isotope": "2H", "quadrupole_coupling_size_MHz": 0.212, "highest_NQR_line_MHz": 0.166}, "H4": {"Vzz_1e21_V_per_m2": 3.73, "asymmetry": 0.12, "isotope": "2H", "quadrupole_coupling_size_MHz": 0.258, "highest_NQR_line_MHz": 0.201}, "H5": {"Vzz_1e21_V_per_m2": 2.02, "asymmetry": 0.13, "isotope": "2H", "quadrupole_coupling_size_MHz": 0.14, "highest_NQR_line_MHz": 0.109}, "H6": {"Vzz_1e21_V_per_m2": 3.58, "asymmetry": 0.12, "isotope": "2H", "quadrupole_coupling_size_MHz": 0.247, "highest_NQR_line_MHz": 0.193}, "H7": {"Vzz_1e21_V_per_m2": 2.64, "asymmetry": 0.13, "isotope": "2H", "quadrupole_coupling_size_MHz": 0.183, "highest_NQR_line_MHz": 0.143}, "H8": {"Vzz_1e21_V_per_m2": 3.54, "asymmetry": 0.1, "isotope": "2H", "quadrupole_coupling_size_MHz": 0.245, "highest_NQR_line_MHz": 0.19}, "H9": {"Vzz_1e21_V_per_m2": 2.38, "asymmetry": 0.1, "isotope": "2H", "quadrupole_coupling_size_MHz": 0.165, "highest_NQR_line_MHz": 0.127}, "P1": {"Vzz_1e21_V_per_m2": 2.47, "asymmetry": 0.14}, "P2": {"Vzz_1e21_V_per_m2": 2.65, "asymmetry": 0.46}, "P3": {"Vzz_1e21_V_per_m2": 3.38, "asymmetry": 0.34}, "O1": {"Vzz_1e21_V_per_m2": 8.93, "asymmetry": 0.81, "isotope": "17O", "quadrupole_coupling_size_MHz": 5.53, "highest_NQR_line_MHz": 1.51}, "O2": {"Vzz_1e21_V_per_m2": -12.7, "asymmetry": 0.69, "isotope": "17O", "quadrupole_coupling_size_MHz": 7.85, "highest_NQR_line_MHz": 2.19}, "O3": {"Vzz_1e21_V_per_m2": 8.94, "asymmetry": 0.43, "isotope": "17O", "quadrupole_coupling_size_MHz": 5.53, "highest_NQR_line_MHz": 1.6}, "O4": {"Vzz_1e21_V_per_m2": 8.9, "asymmetry": 0.59, "isotope": "17O", "quadrupole_coupling_size_MHz": 5.51, "highest_NQR_line_MHz": 1.56}, "O5": {"Vzz_1e21_V_per_m2": 8.83, "asymmetry": 0.67, "isotope": "17O", "quadrupole_coupling_size_MHz": 5.47, "highest_NQR_line_MHz": 1.53}, "O6": {"Vzz_1e21_V_per_m2": 10.5, "asymmetry": 0.95, "isotope": "17O", "quadrupole_coupling_size_MHz": 6.5, "highest_NQR_line_MHz": 1.73}, "O7": {"Vzz_1e21_V_per_m2": -11.6, "asymmetry": 0.82, "isotope": "17O", "quadrupole_coupling_size_MHz": 7.19, "highest_NQR_line_MHz": 1.96}, "O8": {"Vzz_1e21_V_per_m2": 12.0, "asymmetry": 0.74, "isotope": "17O", "quadrupole_coupling_size_MHz": 7.45, "highest_NQR_line_MHz": 2.06}, "O9": {"Vzz_1e21_V_per_m2": -13.2, "asymmetry": 0.8, "isotope": "17O", "quadrupole_coupling_size_MHz": 8.17, "highest_NQR_line_MHz": 2.23}, "O10": {"Vzz_1e21_V_per_m2": 8.66, "asymmetry": 0.71, "isotope": "17O", "quadrupole_coupling_size_MHz": 5.36, "highest_NQR_line_MHz": 1.49}, "O11": {"Vzz_1e21_V_per_m2": 9.54, "asymmetry": 0.57, "isotope": "17O", "quadrupole_coupling_size_MHz": 5.91, "highest_NQR_line_MHz": 1.68}, "O12": {"Vzz_1e21_V_per_m2": 9.52, "asymmetry": 0.53, "isotope": "17O", "quadrupole_coupling_size_MHz": 5.9, "highest_NQR_line_MHz": 1.68}, "O13": {"Vzz_1e21_V_per_m2": 11.5, "asymmetry": 0.68, "isotope": "17O", "quadrupole_coupling_size_MHz": 7.14, "highest_NQR_line_MHz": 1.99}, "O14": {"Vzz_1e21_V_per_m2": 9.42, "asymmetry": 0.48, "isotope": "17O", "quadrupole_coupling_size_MHz": 5.83, "highest_NQR_line_MHz": 1.68}, "O15": {"Vzz_1e21_V_per_m2": 8.24, "asymmetry": 0.22, "isotope": "17O", "quadrupole_coupling_size_MHz": 5.1, "highest_NQR_line_MHz": 1.52}}}, "structure": {"cell": {"a": 6.389, "b": 7.648, "c": 12.286, "alpha": 72.59, "beta": 80.38, "gamma": 81.11}, "sites": [["Zn", "2i", 0.0043, 0.0542, 0.3016], ["Zn", "2i", 0.1413, 0.675, 0.9471], ["Zn", "2i", 0.3476, 0.8828, 0.0905], ["H", "2i", -0.0008, 0.79, 0.5286], ["H", "2i", 0.1802, 0.2867, 0.369], ["H", "2i", 0.1783, 0.5235, 0.7758], ["H", "2i", 0.2752, 1.0151, 0.5128], ["H", "2i", 0.3019, 0.2954, 0.6953], ["H", "2i", 0.3436, 0.6678, 0.7527], ["H", "2i", 0.3611, 0.4076, 0.4971], ["H", "2i", 0.3779, 0.0602, 0.6045], ["H", "2i", 0.3511, 0.4996, 0.2106], ["P", "2i", 0.1501, 0.1362, 0.8652], ["P", "2i", 0.3141, 0.6798, 0.3656], ["P", "2i", 0.3444, 0.287, 0.1132], ["O", "2i", 0.0624, 0.8115, 0.0675], ["O", "2i", 0.0968, 0.1832, 0.4043], ["O", "2i", 0.1408, 0.9708, 0.822], ["O", "2i", 0.1216, 0.8083, 0.3966], ["O", "2i", 0.1616, 0.4058, 0.0496], ["O", "2i", 0.1809, 0.3118, 0.7589], ["O", "2i", 0.1947, 0.6468, 0.7816], ["O", "2i", 0.2715, 0.4758, 0.4345], ["O", "2i", 0.3019, 0.9668, 0.5928], ["O", "2i", 0.2814, 0.0925, 0.1758], ["O", "2i", 0.3321, 0.0994, 0.9379], ["O", "2i", 0.3416, 0.6841, 0.2387], ["O", "2i", 0.3719, 0.3632, 0.2165], ["O", "2i", 0.4446, 0.7102, 0.966], ["O", "2i", 0.4796, 0.2797, 0.6019]], "relaxed_in": "r²SCAN+rVV10", "starting_structure": "a calculated one from the Materials Project"}, "ground_state": {"method": "r²SCAN+rVV10", "program": "dft", "energy_above_hull_meV_per_atom": 0, "magnetic_order": "none"}, "notes_on_the_results": {"notes": ["Where the asymmetry is near 1, Vzz's sign and axis say little."]}, "run_times": {"this_property": ["r²SCAN+rVV10 single point with electric field gradients (60 atoms, 84 k-points): 37 s on 16 vCPUs (AMD EPYC)."]}}